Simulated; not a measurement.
{"molecule": "Te(SiMe3)", "what": "The cross section and rate for the ionisation of (trimethylsilyl)tellurium by electrons, with its polarisability, in the gas", "formula": "C3H9SiTe", "ligands": {"SiMe3": "trimethylsilyl"}, "about": "Each species is calculated as one molecule in vacuum, in its lowest form found. Molecules are chosen to fill series, and some have never been made.", "series": ["The ions of M(SiMe3), in the gas", "The ions of TeX, in the gas"], "method": {"structure": "The lowest form found of the neutral, a doublet, from starts that the learned potential OrbMol-v2 proposed. It was relaxed in ωB97X-D3(BJ), in PySCF.", "cross_section": "The binary-encounter-Bethe (BEB) model of Kim and Rudd (Phys. Rev. A 50, 3954), a formula with no fitted constant, on the binding and kinetic energies of Hartree–Fock orbitals from PySCF 2.15.1. Those are in def2-TZVP. The level with the largest share (94%) of the orbital that ωB97X-D3(BJ)'s ion lacks is moved to ωB97M-V's vertical ionisation energy, as is any that lies above that, and the others keep Hartree–Fock's energies, which are often too deep. The rates depend strongly on those levels, so they're rougher than the peak. It's the total over all the ions that a collision gives, but leaves out excitation followed by autoionisation. Orbitals of like energies are listed together. Atoms beyond Ne have that basis uncontracted, and SBKJC core potentials, after Huo and Kim (Chem. Phys. Lett. 319, 576). Ionisation from those cores is left out.", "on_G₀W₀'s_levels": "The same sum, on ωB97X-D3(BJ)'s orbitals in that basis, with their binding energies from PySCF's G₀W₀ (density-fitted, by analytic continuation), and with no level moved. Each estimates a band of the photoelectron spectrum, without spin–orbit coupling, though beyond about 20 eV a real band often breaks up into satellites. Levels that DFT puts deeper than 40 eV only keep DFT's energies, and are marked so. A level's make-up is Löwdin's, in the free atoms' orbitals. Each spin has levels of its own, which only roughly stand for the ion's multiplets.", "dipole_and_polarisability": "ωB97M-V without its VV10 term, in PySCF, with all electrons in x2c-TZVPPall and diffuse functions. The polarisability is the electronic part alone, from the dipole in small static fields."}, "checks_against_measurements": ["On 13 measured peak cross sections of main-group molecules (etchants, CO2 and halides of Si, Ga, Ge and Sn), BEB on Hartree–Fock's levels is off by a mean of 1.54 Å² (20.6%), and it misses the limits that were set beforehand (20% in values, 50% in their differences, and 85% of those with the right sign). Its mean signed error is -9.8%, and its largest is 3.71 Å². Its differences between related molecules are 38% off, and 10 of the 11 that are clearly not zero have the right sign. On those 13, BEB on G₀W₀'s levels is off by 22.7%, and misses the limits too. On 7 more (alcohols, oxides of nitrogen and C2H2), which are too few to judge, the two are off by 12.5% and 20.6%, or 16.1% and 19.5% with a rough value for SiMe4.", "The rates, and the cross sections away from the peak, aren't checked.", "On 240 measured photoelectron bands up to 20 eV, of 50 small closed-shell molecules with no metal (matched in order), G₀W₀ is off by a mean of 0.24 eV (1.6%) and at most 1.0 eV, which passes the limit of 3% that was set beforehand. On 58 measured first bands of closed shells, many with heavy atoms, G₀W₀ is off by a mean of 0.15 eV (1.3%) and at most 0.5 eV, which passes the limit of 3% that was set beforehand. Radicals' aren't checked.", "On 16 measured polarisabilities (of hydrides, halides, three metallocenes and OsO4), ωB97M-V is off by a mean of 0.31 Å³ (3.6%), which passes the limit of 6% that was set beforehand, as do its trends. It had no case like this one, so this counts as unchecked."], "vertical_ionisation_energy_eV": {"ωB97M-V": 8.16, "PBE0-D3(BJ)": 8.08, "r²SCAN-D4": 8.06, "B2GP-PLYP-D3(BJ)": 8.1, "CCSD(T)": 8.17}, "Hartree–Fock_orbitals_[binding_eV,kinetic_eV,electrons]": [[8.0, 11.8, 1, "moved to the ionisation energy"], [8.4, 12.1, 1], [9.9, 13.3, 1], [9.9, 16.1, 1], [10.2, 16.1, 1], [12.1, 27.7, 4], [14.6, 26.7, 2], [15.0, 25.5, 4], [15.5, 23.5, 6], [16.8, 19.3, 2], [20.3, 10.5, 1], [22.1, 10.1, 1], [25.3, 33.0, 4], [26.6, 27.6, 2], [305.0, 435.9, 6]], "BEB_cross_section_Å²": {"10 eV": 0.623, "12 eV": 1.84, "15 eV": 3.91, "20 eV": 8.0, "30 eV": 13.3, "50 eV": 16.9, "70 eV": 17.2, "100 eV": 16.1, "200 eV": 12.1, "500 eV": 6.82, "1000 eV": 4.06}, "its_peak": {"eV": 62, "Å²": 17.2}, "BEB_rate_coefficient_for_Maxwellian_electrons_m³_per_s": {"kT = 2 eV": {"value": 9.3e-16, "with_the_methods'_highest_and_lowest_ionisation_energies": [9.3e-16, 9.5e-16]}, "kT = 3 eV": {"value": 5.9e-15, "with_the_methods'_highest_and_lowest_ionisation_energies": [5.9e-15, 6e-15]}, "kT = 5 eV": {"value": 3.1e-14, "with_the_methods'_highest_and_lowest_ionisation_energies": [3.1e-14, 3.2e-14]}, "kT = 10 eV": {"value": 1.4e-13, "with_the_methods'_highest_and_lowest_ionisation_energies": [1.4e-13, 1.4e-13]}}, "on_G₀W₀'s_levels": {"G₀W₀_levels_[binding_eV,kinetic_eV,electrons,make-up]": [[7.9, 12.4, 1, "94% Te 5p"], [8.3, 12.6, 1, "94% Te 5p"], [9.2, 13.7, 1, "92% Te 5p"], [9.6, 16.8, 1, "59% Te 5p"], [9.9, 16.9, 1, "59% Te 5p"], [11.3, 28.2, 4, "66% C 2p"], [13.8, 27.4, 2, "59% C 2p, 39% H 1s"], [14.1, 26.0, 4, "59% C 2p, 37% H 1s"], [14.6, 23.7, 6, "58% C 2p, 33% H 1s"], [15.5, 19.5, 2, "50% C 2p, 21% Si 3s"], [18.3, 10.8, 1, "72% Te 5s"], [19.2, 10.9, 1, "77% Te 5s"], [22.3, 33.9, 4, "52% C 2s, 37% H 1s"], [23.2, 27.1, 2, "47% C 2s, 31% H 1s"], [279.1, 435.5, 6, "99% C 1s", "DFT's"]], "BEB_cross_section_Å²": {"8 eV": 0.0164, "10 eV": 0.846, "12 eV": 2.3, "15 eV": 4.78, "20 eV": 9.44, "30 eV": 15.3, "50 eV": 18.9, "70 eV": 19.0, "100 eV": 17.7, "200 eV": 13.2, "500 eV": 7.4, "1000 eV": 4.4}, "its_peak": {"eV": 60, "Å²": 19.2}, "BEB_rate_coefficient_for_Maxwellian_electrons_m³_per_s": {"kT = 2 eV": 1.2e-15, "kT = 3 eV": 7.1e-15, "kT = 5 eV": 3.7e-14, "kT = 10 eV": 1.6e-13}, "agreement": "Its first level, at 7.91 eV, is 1% below ωB97M-V's vertical ionisation energy without its spin–orbit shift. Its peak is 11% above that on Hartree–Fock's levels, and its rate at kT = 3 eV is 22% above theirs."}, "in_ωB97M-V": {"dipole_moment_D": 1.97, "mean_polarisability_Å³": 16.1}, "atoms_in_ωB97X-D3(BJ)_Å": "Te 0.000 0.000 0.000; C 2.378 -1.995 -1.590; Si 1.042 -2.233 -0.301; C 1.778 -2.810 1.317; C -0.243 -3.452 -0.895; H 2.887 -2.955 -1.777; H 1.956 -1.641 -2.543; H 3.133 -1.268 -1.254; H 2.543 -2.103 1.673; H 2.248 -3.800 1.194; H 1.005 -2.894 2.096; H 0.209 -4.448 -1.037; H -1.062 -3.551 -0.166; H -0.679 -3.127 -1.852", "run_times": ["ωB97X-D3(BJ) relaxations of a neutral species, with its vibrations, and its single points in four functionals and with spin–orbit coupling, and its ions at that structure, its Hartree–Fock orbitals and its dipole in small fields, in PySCF (14 atoms): 860 s on 8 vCPUs (AMD EPYC).", "ωB97X-D3(BJ) single points of a neutral and its cation, with the neutral's Hartree–Fock orbitals and G0W0 levels, in PySCF (14 atoms): 122 s on 4 vCPUs (AMD EPYC)."]}